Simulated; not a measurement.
{"step": "SiH2I2* → SiH2I* + I*", "covered_by": "I*, 6 in the cell, or 5.2 a nm²", "face": "NiSi(111)", "about": "Part of a network of reactions for the thermal atomic layer deposition of NiSi on itself. The slab was cut from the crystal at rev-vdW-DF2's lattice (a = 5.156, b = 3.364, c = 5.600 Å), and is 8.2 Å thick, with its lowest 57% of atoms held and Ni and Si outermost. In rev-vdW-DF2 it had the lowest surface energy, by only 1 to 3%, of 39 endings of 9 low-index faces that aren't polar, each in its smallest cell, at chemical potentials midway between those of the film's equilibria with its two neighbouring solids. In rev-vdW-DF2's tests of this slab with Cl, CO and an adatom, a finer k-mesh than the energies' moved an energy of adsorption by up to 0.01 eV (0.8%), a wider cell (where the site was the same) by 0.009 eV (0.7%), and more held layers by 0.03 eV (2.3%), where the percentages are of those energies' mean size.", "method": "Plane-wave PAW DFT in our DFT code. rev-vdW-DF2 made the structures and vibrations, from starts that learned potentials proposed, and r²SCAN+rVV10, optB88-vdW and RPBE are single points on those structures. optB88-vdW is close kin to rev-vdW-DF2, so their agreement shows little. RPBE has no dispersion, so it binds large fragments too weakly, to the slab and to each other. A star marks what is adsorbed. Energies are electronic, with no zero-point energy unless they say so. PET-MAD ran with D3 dispersion. The slab is Ni42Si48, with its lowest 51 atoms held, in a cell of 1.16 nm² by 27.5 Å, with a dipole correction. Its k-mesh is 2×2 shifted for structures and 3×3 shifted for energies, which are extrapolated from a Gaussian smearing of 0.2 eV. Each energy had a search for lower electronic states. rev-vdW-DF2's also tested for a magnet, and the other methods have spin only where it found one. In a bond or a structure the slab's atoms are marked (s) and the layer's (l), and z is from the slab's highest atom under the layer alone. Atoms count as bonded within 1.22 times the sum of their covalent radii plus 0.1 Å, and hollows of different stacking aren't told apart. Wavenumbers are with the slab held still, so by the reduced mass the stretch of a bond to one of its atoms is too low, by up to about half where that atom is much the lighter. The layer is held still too, so the stretch of a heavy atom's bond to one of its light atoms can be several times too low. The layer's copies are spectators, and whatever the equation names is added to them. Every structure has that same count, which stay whole on the slab but are arranged anew, and its energy is taken against the layer alone, as its own search arranged it, which needn't be the lowest way. What is added can squeeze the spectators into the rest of a small cell, which can cost more than on a wide face at this coverage. Only a metal atom that is added, bare or in a complex, may bond to spectators, and not if one of its ligands is their like. Any other bond to one counts as another species, and so as another step. Whether such a layer would form, or last at a process's temperature, isn't tested here. Each reactant and product is at its lowest found, in a cell of its own with the whole layer. But SiH2I2* was sought by landing the free molecule, so a lower form may lie behind a barrier. A path may pass through such a form, and the values still count from the given one.", "the_layer_alone_in_rev-vdW-DF2": {"copies_by_their_bonds": {"I to 1 Si": 4, "I to 1 Ni and 1 Si": 2}}, "search": "The learned potential PET-MAD began 36 scans and 80 guesses with the bonds half made, tried tops in 80 further arrangements of the spectators, and refined the lowest. DFT tried 1 of its lowest paths, and a lower one may exist. Moves between sites, of the spectators too, are taken to be faster than the step.", "known_errors": ["Against 15 barriers of small molecules on Ru, Rh, Ir and NiAl, derived from measurements (three are those of functionals that match molecular beams, one of them RPBE), the mean absolute error was 0.41 eV (46% of the mean size) in rev-vdW-DF2, 0.50 (55%) in r²SCAN+rVV10, 0.35 (39%) in optB88-vdW and 0.16 (18%) in RPBE. On average rev-vdW-DF2 put the 7 from the gas 0.56 eV (77%) too low, the 5 splittings on the surface 0.29 eV (31%) too low and the 3 recombinations 0.28 eV (22%) too high. In rev-vdW-DF2, 29 differences between them of over 0.2 eV (0.87 on average) were 58% off, and 86% had the right sign. So rev-vdW-DF2 missed our pass mark (0.2 eV and 25%, with differences under 50% off and 85% right in sign). RPBE met it. Trends between faces are barely tested. No measured case had a halogen, a precursor or a large ligand, or was on Mo or a silicide.", "That check is of clean faces. Among spectators only two values were checked, water's binding among O on Ru and CO's barrier to burning among O on Rh (with 0.44 of a layer, against the measured 0.5), and the mean absolute error was 0.18 eV (20% of the mean size) in rev-vdW-DF2, 0.33 (37%) in r²SCAN+rVV10, 0.18 (21%) in optB88-vdW and 0.27 (30%) in RPBE. These are too few for a pass.", "A lower arrangement may exist. A fragment that is no step's reactant has seldom had such a start.", "Of 161 random states and tops on covered faces, a search twice as long from another seed found one lower by over 0.1 eV for 29 (18%), by 1.12 eV at most, and only a higher one for 25. It found one for 1 of the 2 that had none.", "In 14 random cases with no spin in the narrower cells, VASP's r²SCAN+rVV10 gave the saddles' heights over their two ends within 0.008 eV of this program's on average (1.0% of their mean size), and 0.04 eV at worst."], "outcome": "The top is a saddle that was converged on DFT's forces, with a negative curvature along its mode. DFT relaxations from its two sides gave the structures before and after it. Those could stop at 0.05 eV/Å, so either may be a shelf and no true minimum.", "top_above_the_reactants_eV": {"covered": {"rev-vdW-DF2": 1.48, "r²SCAN+rVV10": 1.7, "optB88-vdW": 1.66, "RPBE": 2.38, "range": "0.90 eV, 50% of their mean size (0.22 eV without RPBE)"}}, "top_above_the_free_molecule_eV": {"covered": {"rev-vdW-DF2": 1.07, "r²SCAN+rVV10": 1.25, "optB88-vdW": 1.11, "RPBE": 2.67, "range": "1.60 eV, 105% of their mean size (0.18 eV without RPBE)", "signs": "agree"}}, "top_above_the_products_eV": {"covered": {"rev-vdW-DF2": 1.25, "r²SCAN+rVV10": 1.5, "optB88-vdW": 1.22, "RPBE": 0.9, "range": "0.60 eV, 49% of their mean size (0.28 eV without RPBE)"}}, "reaction_energy_eV": {"covered": {"rev-vdW-DF2": 0.23, "r²SCAN+rVV10": 0.21, "optB88-vdW": 0.44, "RPBE": 1.48, "range": "1.27 eV, 215% of their mean size (0.23 eV without RPBE)", "signs": "agree"}, "clean": {"rev-vdW-DF2": -1.49, "r²SCAN+rVV10": -1.64, "optB88-vdW": -1.49, "RPBE": -1.46}}, "rates": {"about": "By transition-state theory, at kT/h over the highest in free energy of the top and the two sides, with no tunnelling, diffusion or count of equivalent paths. Where two fragments meet, a constant is per site, and is to be multiplied by both coverages. The adsorbate's atoms vibrate harmonically on a rigid slab, with imaginary modes and those under 50 cm⁻¹ raised to that, which understates the entropy of what is loosely bound. They leave out the layer's own vibrations and the entropy of its arrangements.", "°C": [200, 300, 400], "forward": {"rev-vdW-DF2_zero_point_change_to_the_top_eV": -0.03, "rev-vdW-DF2_prefactor_over_the_top_at_300_°C_per_s": "1.1e+12", "log10_rate_constant_per_s": {"rev-vdW-DF2": [-3.5, -0.7, 1.2], "r²SCAN+rVV10": [-5.8, -2.7, -0.5], "optB88-vdW": [-5.4, -2.3, -0.2], "RPBE": [-13.0, -8.6, -5.5], "range": [9.5, 7.9, 6.7], "range_without_RPBE": [2.3, 2.0, 1.7]}}, "backward": {"rev-vdW-DF2_zero_point_change_to_the_top_eV": -0.02, "rev-vdW-DF2_prefactor_over_the_top_at_300_°C_per_s": "3.6e+12", "log10_rate_constant_per_s": {"rev-vdW-DF2": [-0.6, 1.7, 3.3], "r²SCAN+rVV10": [-3.2, -0.4, 1.5], "optB88-vdW": [-0.2, 2.0, 3.6], "RPBE": [3.2, 4.8, 6.0], "range": [6.4, 5.2, 4.5], "range_without_RPBE": [3.0, 2.4, 2.1]}}, "from_the_gas": {"about": "Of an ideal gas that is trapped at every collision, and then either leaves or takes this step, on 15 sites a nm². It assumes a free way to where the path begins, which may be a ready hole in the layer, so the real chance may be orders of magnitude lower.", "collisions_per_site_and_s_at_10_Pa": [4800.0, 4400.0, 4000.0], "log10_chance_per_collision_if_the_way_in_is_free": {"rev-vdW-DF2": [-16.7, -14.5, -12.9], "r²SCAN+rVV10": [-18.6, -16.1, -14.3], "optB88-vdW": [-17.1, -14.9, -13.3], "RPBE": [-33.8, -28.6, -25.0], "range": [17.1, 14.1, 12.1], "range_without_RPBE": [1.9, 1.6, 1.4]}}}, "in_rev-vdW-DF2": {"apart": {"SiH2I2*": "it lies clear of the slab", "I*": "I to 1 Si", "SiH2I*": "Si to 1 Si"}, "along_the_path": {"before": {"eV_against_the_top_on_the_structures_mesh": -1.49, "parting_I1–Si2_Å": 2.46, "bonded": "it lies clear of the slab"}, "top": {"eV_against_the_top_on_the_structures_mesh": 0.0, "parting_I1–Si2_Å": 2.75, "bonded": "I to 1 Ni"}, "after": {"eV_against_the_top_on_the_structures_mesh": -0.38, "parting_I1–Si2_Å": 3.58, "bonded": "I to 1 Ni; Si to 1 Si"}}, "at_the_top": {"bonds_to_the_slab_Å": {"I1–Ni(s)": [2.56]}, "own_bonds_Å": {"I1–Si2": 2.75, "Si2–H3": 1.48, "Si2–H4": 1.5, "Si2–I5": 2.51}, "bader_charge_e": -0.07, "bader_charges_e": {"I1": -0.21, "Si2": 1.86, "H3": -0.63, "H4": -0.61, "I5": -0.48}, "work_function_eV": {"the_layer_alone": 4.92, "with_it": 5.0}, "wavenumbers_cm-1": "117i 28 34 65 87 94 111 164 271 474 624 661 859 2051 2214", "to_the_nearest_spectators_Å": ["Si2–I(l) 3.52", "I1–I(l) 3.53", "I1–I(l) 3.57"], "structure_Å": "I1 0.00 0.00 2.44; Si2 -2.60 -0.69 2.99; H3 -2.12 -1.95 3.60; H4 -4.05 -0.77 2.58; I5 -2.80 0.82 4.99; Ni(s) -0.18 0.19 -0.10; I(l) -3.43 -4.04 2.30; I(l) -0.63 3.47 2.42; I(l) 0.92 -3.30 1.44"}}, "notes": ["On the clean face's lowest proposed path DFT found no saddle, as it only falls towards the products, so there is no top to compare.", "SiH2I2* is bound differently on the clean face (I to 1 Si), so the two faces' values are of unlike states.", "In RPBE the reactant lies above the free molecule at this structure, so barriers and rates from that state mean little there."], "doubts": ["Some of these results are doubtful; see the notes after them."], "notes_on_the_results": {"doubts": ["On PET-MAD 23 of 56 starts of SiH2I2* broke up, so it may split where it reaches the slab, as most of those starts put it in a ready hole in the layer. Its state is only the lowest that stayed whole.", "In rev-vdW-DF2 1 of 3 starts of SiH2I2* on the clean face didn't stay as they were. The lowest of those became SiH2I* + I*, 1.44 eV below the given state, which may be short-lived.", "In rev-vdW-DF2 1 of 5 starts of SiH2I* didn't stay as they were. The lowest of those bonded to a spectator, or changed or pushed off one, 0.38 eV below the given state, which may be short-lived.", "The top, with the layer, moves an atom of the slab by about 0.78 Å, so it doesn't simply lie on the face as that was cut."]}, "run_times": ["a search for a fragment's layers with the learned potential PET-MAD (102 atoms): 2,554 s on 16 vCPUs (AMD EPYC).", "anneals by molecular dynamics, and relaxations with a learned potential, and not DFT (96 atoms): 101 s on one shared H100.", "relaxations with a learned potential, and not DFT (96 atoms): 1 s on one shared H100.", "rev-vdW-DF2 relaxation of a slab in our DFT code, 5 runs (96 atoms): 73 to 193 s each on 16 vCPUs (AMD EPYC, Intel Xeon).", "rev-vdW-DF2 single point on a slab in our DFT code, with a search for lower electronic states, 4 runs (96 to 101 atoms): 48 to 574 s each on 16 vCPUs (AMD EPYC, Intel Xeon).", "a search for a fragment's poses with the learned potential PET-MAD (95 atoms): 556 s on 16 vCPUs (AMD EPYC).", "a search for a step's saddles with the learned potential PET-MAD, 2 runs (95 to 101 atoms): 1,350 to 4,827 s each on 16 vCPUs (AMD EPYC, Intel Xeon).", "a search for a fragment's poses among spectators with the learned potential PET-MAD (101 atoms): 478 s on 16 vCPUs (Intel Xeon).", "rev-vdW-DF2 search for a saddle and its ends in our DFT code, with the learned potential PET-MAD choosing the steps (101 atoms): 2,395 s on 16 vCPUs (Intel Xeon).", "r²SCAN+rVV10 single point on a slab in our DFT code, with a search for lower electronic states, 2 runs (96 to 101 atoms): 176 to 305 s each on 16 vCPUs (Intel Xeon).", "optB88-vdW single point on a slab in our DFT code, with a search for lower electronic states, 2 runs (96 to 101 atoms): 64 to 112 s each on 16 vCPUs (AMD EPYC, Intel Xeon).", "RPBE single point on a slab in our DFT code, with a search for lower electronic states, 2 runs (96 to 101 atoms): 65 to 96 s each on 16 vCPUs (AMD EPYC, Intel Xeon).", "rev-vdW-DF2 force constants of an adsorbate by finite differences in our DFT code (101 atoms): 500 s on 16 vCPUs (AMD EPYC)."]}